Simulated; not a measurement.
{"material": "amorphous Ge₁₆Ag₁₃Te₇₁", "family": "selector and phase-change alloys", "design": {"base": "Te", "second": "Ge", "second_percent": 16, "third": "Ag", "third_percent": 13, "fourth": null, "fourth_percent": 0}, "nominal_atomic_percent": {"Ag": 13.0, "Ge": 16.0, "Te": 71.0}, "method": "The learned potential PET-MAD-S 1.6 cooled 6 melts of about 100 atoms (starting temperature 900 to 1000 K) at 6.9 to 7.6 K/ps, under 1 GPa and with its pressure corrected to DFT's, to 45% of their starting temperature, and then to 300 K in a few ps. r²SCAN+rVV10 then relaxed each glass's atoms and volume at 0 K. The melts were cooled under a load, which was chosen to bring six trial glasses near their measured densities. So fast a quench leaves more disorder than a real glass has, and the composition may really crystallise or unmix. VASP then calculated the cells in r²SCAN+rVV10 at one k-point, without spin. A cell counts as relaxed if no force is over 0.15 eV/Å. A learned potential proposes how the ions follow a strain or a field, and directions in which it slides are pinned. That can leave one cell's modulus a fifth too high. The moduli are Voigt's averages, an upper bound. Neighbours are counted within 0.4 Å of the sum of their covalent radii but not across four-membered rings, and their means are over the atoms. The mean bond length averages each kind of bond's median. The formation energy is from the elements' crystals and molecules, whose runs had their own cutoff and k-meshes, with no correction. The electrons' responses are plain r²SCAN's. The spectrum is of independent electrons on a finer mesh, with the empty bands raised by HSE06's shift. Tauc's line is fitted where α is 100,000 to 400,000 per cm. The index is at 1550 nm, from that spectrum alone. The index leaves out the defects' absorption, below the Tauc gap or under 0.25 eV in r²SCAN. A nearly gapless cell's index can be a fifth from the others'.", "check_against_measurements": {"summary": "Against measurements on chalcogenide films and glasses, this method's mean error, and its root-mean-square error in a change, were: density 3% low and 4% (32 cases, and 1 with no value); Young's modulus 14% low and 20% (32 cases); index 7% high and 11% (18 cases); dielectric constant κ 4% high and 24% (8 cases, and 2 with no value); Tauc gap 22% low and 29% (27 cases). Over amorphous materials of all sorts, they were 1% high and 2% for 50 bond lengths, and 1% high and 13% for 53 coordination numbers. Between like materials the Tauc gap did no better than predicting no change. There were too few cases to judge dielectric constant κ. No formation energy or thermal conductivity was compared.", "properties": {"density": {"bar": "met", "least_change_taken_as_resolved": "10%"}, "Young's modulus": {"bar": "missed, with an error in a change of 20%, against a bar of 13% and 44% for predicting no change", "least_change_taken_as_resolved": "22%"}, "refractive index": {"bar": "missed, with an error in a change of 11%, against a bar of 3.5% and 22% for predicting no change", "least_change_taken_as_resolved": "13%"}, "mean bond length": {"bar": "missed, with an error in a change of 2.7% among films, against a bar of 2% and 22% for predicting no change", "least_change_taken_as_resolved": "4%"}, "mean coordination number": {"bar": "missed, with an error in a change of 13% (15% among films), against a bar of 10% and 69% for predicting no change", "least_change_taken_as_resolved": "17%"}}, "failed": {"Tauc gap, between like materials": "an error in a change of 29%, against a bar of 9% and 24% for predicting no change"}}, "remarks": ["Tauc's line is fitted to the cells' mean r²SCAN spectrum of independent electrons, raised by that much, where α is 100,000 to 400,000 cm⁻¹."], "caution": "Some of these results are doubtful; see the notes after them.", "density_g_per_cm3": {"mean": 6.09, "standard_error": 0.027, "cells": 6}, "youngs_modulus_gpa": {"mean": 28.492, "standard_error": 1.212, "cells": 6}, "refractive_index": {"mean": 5.002, "standard_error": 0.154, "cells": 4}, "tauc_gap_ev": {"mean": 0.4, "standard_error": 0.233, "cells": 4}, "mean_coordination": {"mean": 3.277, "standard_error": 0.036, "cells": 6}, "mean_bond_length_angstrom": {"mean": 2.803, "standard_error": 0.006, "cells": 6}, "formation_energy_ev_per_atom": {"mean": 0.054, "standard_error": 0.003, "cells": 6}, "reuss_lower_bound_on_youngs_modulus_gpa": 25.682, "neighbours": {"Ag": {"Ag": {"number": 0.513, "median_distance_angstrom": 2.942}, "Ge": {"number": 0.192, "median_distance_angstrom": 2.675}, "Te": {"number": 4.103, "median_distance_angstrom": 2.851}}, "Ge": {"Ag": {"number": 0.156, "median_distance_angstrom": 2.675}, "Ge": {"number": 0.104, "median_distance_angstrom": 2.581}, "Te": {"number": 3.479, "median_distance_angstrom": 2.685}}, "Te": {"Ag": {"number": 0.751, "median_distance_angstrom": 2.851}, "Ge": {"number": 0.784, "median_distance_angstrom": 2.685}, "Te": {"number": 1.357, "median_distance_angstrom": 2.889}}}, "spectrum": {"note": "Near and below the gap it includes the defect states that so fast a quench leaves.", "photon_energy_ev": [0.4, 0.9, 1.4, 1.9, 2.4, 2.9, 3.4], "epsilon_2": [27.825, 11.937, 17.643, 21.859, 20.03, 16.333, 12.793]}, "notes_on_the_results": {"remarks": ["Cell 1 gave no response to a field. Its gap in r²SCAN is under 0.25 eV, which is too narrow for a finite field.", "Cell 2 gave no response to a field. Its gap in r²SCAN is under 0.25 eV, which is too narrow for a finite field.", "Cell 4 gave no response to a field. Its gap in r²SCAN is under 0.25 eV, which is too narrow for a finite field.", "Cell 3's response to a field is kept, but is doubtful. Its gap in r²SCAN is under 0.25 eV on the spectrum's finer mesh, and defect levels often inflate such a cell's ε∞, which here is 22.7.", "HSE06's highest filled and lowest empty levels at Γ, which may be a defect's, lie 0.32, 0.30, 0.66, 0.33 eV apart in the cells. It puts the six levels on each side of the gap 0.26 eV further apart, on average, than r²SCAN does.", "The cells' own indices are 5.136, 4.729, 5.366, 4.789, and those cells' mean density is 6.088 g/cm³.", "These cells' mean spectrum absorbs at the index's wavelength (α is about 90,000 cm⁻¹), so that figure is the real part."]}, "run_times": ["melt and quench on the learned potential PET-MAD-S 1.6 (with VASP's single points, to correct its pressure), 6 runs (97 to 103 atoms): 4,667 to 5,150 s each on 4 vCPUs (AMD EPYC).", "r²SCAN+rVV10 relaxation in VASP, 6 runs (97 to 103 atoms): 595 to 1,476 s each on 16 vCPUs (AMD EPYC, Intel Xeon).", "r²SCAN response to a field in VASP, with no result, 3 runs: 94 to 268 s each on 16 vCPUs (Intel Xeon).", "r²SCAN+rVV10 elastic constants in VASP, 6 runs (97 to 103 atoms): 721 to 2,863 s each on 16 vCPUs (AMD EPYC, Intel Xeon).", "HSE06 levels in VASP, 4 runs (97 to 103 atoms): 231 to 299 s each on 16 vCPUs (AMD EPYC, Intel Xeon).", "r²SCAN optical spectrum in VASP, 4 runs (97 to 103 atoms): 450 to 691 s each on 16 vCPUs (AMD EPYC, Intel Xeon).", "r²SCAN response to a field in VASP (97 atoms): 4,845 s on 16 vCPUs (AMD EPYC).", "r²SCAN+rVV10 force constants in VASP (97 atoms): 442 s on 16 vCPUs (Intel Xeon)."]}